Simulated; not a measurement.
{"series": "Ions by the loss of X from Hf(OH2)X4, in the gas", "what_changes": "the ligand X", "about": "These values are gathered from the members' own records, and the series may have further members that aren't given here. A pair of members is compared in the methods that have both. The methods disagree on it if two put it in opposite orders, each by more than any stated margin, and it's otherwise too close to tell if one is within that margin. Signs are counted likewise. A percentage is null where the mean size is within the margin. Agreement between methods doesn't show that they're right.", "quantities": [{"quantity": "the threshold at 0 K of dissociative attachment, with the electron on what is lost, in eV"}, {"quantity": "the threshold at 0 K of dissociative ionisation, in eV", "methods_and_checks": ["A threshold is the least energy that an electron has to bring for the parts at rest, with no barrier or resonance calculated, and a negative one means that the step gives out energy. Single points in PySCF, in a triple-zeta basis with diffuse functions (quadruple zeta for CCSD(T)), on ωB97X-D3(BJ) structures, with a shared spin–orbit shift and, unless the value is vertical, zero-point energy. A member may never have been made. Each ion has the lowest form that any start reached. Other isomers weren't searched for, and may lie lower. The check that follows covers only the members that are marked as within it. On 16 measured thresholds of dissociative ionisation (of halomethanes, three hydrides and three carbonyls), ωB97M-V is off by a mean of 0.25 eV (2.1%), which passes the limit of 3% that was set beforehand, as do its trends."], "members": [{"member": "e⁻ + HfF4(OH2) → HfF3(OH2)⁺ + F + 2 e⁻ (X = F)", "ωB97M-V": 13.12, "PBE0-D3(BJ)": 12.97, "r²SCAN-D4": 13.14, "B2GP-PLYP-D3(BJ)": 13.13, "CCSD(T)": 13.18}, {"member": "e⁻ + HfCl4(OH2) → HfCl3(OH2)⁺ + Cl + 2 e⁻ (X = Cl)", "ωB97M-V": 11.23, "PBE0-D3(BJ)": 11.16, "r²SCAN-D4": 11.23, "B2GP-PLYP-D3(BJ)": 11.22, "CCSD(T)": 11.23}, {"member": "e⁻ + Hf(OMe)4(OH2) → Hf(OMe)3(OH2)⁺ + OCH3 + 2 e⁻ (X = OMe, methoxo)", "ωB97M-V": 9.54, "PBE0-D3(BJ)": 9.36, "r²SCAN-D4": 9.4, "B2GP-PLYP-D3(BJ)": 9.55}], "agreement": {"margin": 0.05, "all methods": {"on_each_member's_sign": {"agree": 3, "disagree": 0}, "on_each_pair's_order": {"agree": 3, "disagree": 0}}, "PBE0-D3(BJ) against ωB97M-V": {"on_each_member's_sign": {"agree": 3, "disagree": 0}, "on_each_pair's_order": {"agree": 3, "disagree": 0}, "mean_difference": -0.133, "mean_absolute_difference_as_percent_of_the_mean_size": 1.2, "mean_absolute_difference_in_changes_between_members_as_percent_of_their_mean_size": 3.1}, "r²SCAN-D4 against ωB97M-V": {"on_each_member's_sign": {"agree": 3, "disagree": 0}, "on_each_pair's_order": {"agree": 3, "disagree": 0}, "mean_difference": -0.04, "mean_absolute_difference_as_percent_of_the_mean_size": 0.5, "mean_absolute_difference_in_changes_between_members_as_percent_of_their_mean_size": 4.5}, "B2GP-PLYP-D3(BJ) against ωB97M-V": {"on_each_member's_sign": {"agree": 3, "disagree": 0}, "on_each_pair's_order": {"agree": 3, "disagree": 0}, "mean_difference": 0.00333, "mean_absolute_difference_as_percent_of_the_mean_size": 0.1, "mean_absolute_difference_in_changes_between_members_as_percent_of_their_mean_size": 0.6}, "CCSD(T) against ωB97M-V": {"on_each_member's_sign": {"agree": 2, "disagree": 0}, "on_each_pair's_order": {"agree": 1, "disagree": 0}, "mean_difference": 0.03, "mean_absolute_difference_as_percent_of_the_mean_size": 0.2, "mean_absolute_difference_in_changes_between_members_as_percent_of_their_mean_size": 3.2}}}, {"quantity": "the threshold at 0 K of dissociative attachment, with the electron on what remains, in eV"}]}